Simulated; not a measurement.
{"formula": "Cs2CaF4", "space_group": "I4/mmm", "property": "dielectric response", "method": {"name": "r²SCAN perturbation theory, at 0 K", "program": "dft", "known_error": "In our tests against measurements, in r²SCAN, electronic permittivities of main-group and closed-shell compounds were typically 4% too high (65 crystals), and static ones under 20 were 4% off (85, mostly measured at room temperature)."}, "notes": ["The indices and the reflectance, at normal incidence, hold well below the gap and above the vibrations, and the polarisability is by Clausius and Mossotti's relation. A single permittivity is a mean over directions, and the single index and the reflectance follow from the mean electronic permittivity. The principal indices are listed lowest first, and the birefringence is their spread.", "Tensors have x along a and y in the plane of a and b, and a Born tensor is that of the atom at its site's listed position, with a row for each direction of the field. An element's sites are numbered in the structure's order.", "The listed frequencies are harmonic, at Γ and transverse, with each degenerate set given once. Stability away from Γ wasn't calculated.", "The remaining notes are on the crystal's structure and ground state.", "The gap of a halide in r²SCAN is typically 25 to 35% too narrow, by our tests."], "structure": {"cell": {"a": 4.491, "c": 14.869}, "sites": [["Cs", "4e", 0, 0, 0.3508], ["Ca", "2a", 0, 0, 0], ["F", "4c", 0, 0.5, 0], ["F", "4e", 0, 0, 0.1513]], "relaxed_in": "r²SCAN", "starting_structure": "a calculated one from the Materials Project"}, "values": {"static_permittivity": 8.32, "electronic_permittivity": 2.24, "ionic_permittivity": 6.08, "refractive_index": 1.5, "principal_refractive_indices": [1.494, 1.494, 1.499], "birefringence": 0.005, "reflectance_below_the_gap": 0.039, "electronic_polarisability_Å3_per_formula_unit": 10.4, "static_permittivity_tensor": [[9.19, 0, 0], [0, 9.19, 0], [0, 0, 6.58]], "electronic_permittivity_tensor": [[2.23, 0, 0], [0, 2.23, 0], [0, 0, 2.25]], "born_charges_e": [{"site": "Cs", "mean": 1.31, "tensor": [[1.28, 0, 0], [0, 1.28, 0], [0, 0, 1.37]]}, {"site": "Ca", "mean": 2.36, "tensor": [[2.38, 0, 0], [0, 2.38, 0], [0, 0, 2.32]]}, {"site": "F1", "mean": -1.23, "tensor": [[-1.1, 0, 0], [0, -1.55, 0], [0, 0, -1.06]]}, {"site": "F2", "mean": -1.25, "tensor": [[-1.15, 0, 0], [0, -1.15, 0], [0, 0, -1.47]]}], "infrared_active_frequencies_cm-1": [88, 109, 118, 178, 235, 330, 392], "permittivity_that_each_adds": [3.2, 1.03, 0.06, 1.06, 0.03, 0.38, 0.32], "other_optical_frequencies_cm-1": [54, 87, 119, 139, 309], "highest_polar_longitudinal_frequency_cm-1": 443}, "ground_state": {"method": "r²SCAN", "program": "dft", "energy_above_hull_meV_per_atom": 0, "magnetic_order": "none"}, "notes_on_the_results": {"notes": ["Of the 6.08 that the ions add to the mean permittivity, 3.20 comes from the vibration at 88 cm⁻¹ (kinetic energy 55% F, 29% Cs and 16% Ca), 1.06 from that at 178 cm⁻¹ (61% F and 39% Ca) and 1.03 from that at 109 cm⁻¹ (52% F, 30% Cs and 18% Ca). The polar vibrations' mean frequency, weighted by what each adds and taken over inverse squares, is 106 cm⁻¹.", "The lowest optical vibration's kinetic energy is 99% Cs, and the highest one's 72% F and 28% Ca.", "The structure's symmetry forbids piezoelectricity."]}, "run_times": {"this_property": ["r²SCAN DFPT Γ-point phonons, permittivity and Born charges with their ground state (7 atoms, 75 k-points, further k-points of its own for the field's response): 20 s on 4 vCPUs (AMD EPYC)."]}}